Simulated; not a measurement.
{"formula": "CuNiSbSe3", "space_group": "P2_12_12_1", "property": "effective masses", "method": {"name": "r²SCAN without spin–orbit coupling or phonons, as the bare bands' conductivity masses, averaged over each edge's carriers at 300 K", "program": "The DFT code and BoltzTraP2 26.3.1", "known_error": "We have no test on the edges of a gap that may lie between d levels, whose masses depend strongly on the functional."}, "notes": ["A carrier's mass is the harmonic mean over directions.", "The distance to the next band is the least at one k-point, among the states within 0.1 eV of the edge.", "Spin–orbit coupling on its heavy atoms can change the masses markedly.", "Coordinates of k are in the reciprocal axes of the conventional cell.", "The remaining notes are on the crystal's structure and ground state.", "r²SCAN puts Cu's and Ag's filled d levels too high, so such a compound's gap is typically 0.6 to 1.1 eV too narrow, and can close."], "caution": "Some of these results are doubtful; see the notes after them.", "structure": {"cell": {"a": 5.09, "b": 7.824, "c": 12.961}, "sites": [["Cu", "4a", 0.0239, 0.1174, 0.4394], ["Ni", "4a", 0.0153, 0.6352, 0.7471], ["Sb", "4a", 0.0622, 0.1308, 0.1382], ["Se", "4a", 0.2168, 0.1306, 0.9106], ["Se", "4a", 0.2202, 0.3796, 0.7024], ["Se", "4a", 0.2306, 0.6296, 0.9065]], "relaxed_in": "r²SCAN", "starting_structure": "a calculated one from the Open Quantum Materials Database"}, "values": {"electron_mass_mₑ": 0.51, "electron_masses_by_direction_mₑ": {"along b": 0.43, "along a": 0.44, "along c": 0.75}, "electron_density_of_states_mass_mₑ": 0.78, "effective_density_of_conduction_states_at_300_K_per_cm3": 1.7e+19, "conduction_bottom_at": "near k = (0.36, 0, 0)", "distance_to_the_next_conduction_band_eV": 0.27, "hole_mass_mₑ": 0.87, "hole_masses_by_direction_mₑ": {"along a": 0.61, "along c": 0.98, "along b": 1.3}, "hole_density_of_states_mass_mₑ": 2.7, "effective_density_of_valence_states_at_300_K_per_cm3": 1.1e+20, "valence_top_at": "near k = (0.4, 0.17, 0.06)", "distance_to_the_next_valence_band_eV": 0.0}, "ground_state": {"method": "r²SCAN", "program": "dft", "energy_above_hull_meV_per_atom": 18, "magnetic_order": "none"}, "notes_on_the_results": {"notes": ["The gap of these bands, 0.36 eV, is well under HSE06's with spin–orbit coupling, 1.08, but HSE06 can overstate the gaps of such compounds, so either may be the nearer.", "The remaining notes are on the crystal's structure and ground state.", "The ground state's band edges weren't searched for again with spin–orbit coupling, so its gap with that may be too wide."]}, "run_times": {"this_property": ["r²SCAN single point with band energies, 6 runs (24 atoms, 48 k-points): from 15 s (bands at 30 k-points) to 1.9 min (bands at 320 k-points) on 16 vCPUs (AMD EPYC), summing to 7.8 min.", "r²SCAN single point with band energies (24 atoms, 48 k-points, bands at 2 k-points): 28 s on 4 vCPUs (AMD EPYC).", "BoltzTraP2, band interpolation and Boltzmann transport (24 atoms, 9 bands, 652 irreducible k-points): 10 s on 4 vCPUs (AMD EPYC).", "Together these used 2.1 vCPU-hours."]}}